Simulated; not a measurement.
{"formula": "LiLa2HO3", "space_group": "Immm", "property": "Seebeck coefficient against doping and temperature", "of": {"carriers": "holes"}, "method": {"name": "Boltzmann equation at a constant relaxation time, on HSE06's bands with spin–orbit coupling, as our own script fitted them to its levels and r²SCAN's", "program": "The DFT code and BoltzTraP2 26.3.1", "known_error": "In our only tests with gaps over 1 eV in r²SCAN, on three oxides and TiCoSb, whose gaps reach 2.2 eV, it fell short of all 14 measured coefficients, typically by a third."}, "notes": ["BoltzTraP2 interpolated the bands from 276 k-points that symmetry leaves distinct, and misses further points near the edges by about 1 meV.", "Each mass is that of one parabolic band with as many holes and the same conductivity or Seebeck coefficient.", "While one sign of carrier conducts, the coefficient depends on how the relaxation time changes with energy, and not on its length. The second set of values has scattering in proportion to the density of states, which in doped crystals missed measurements by more, nearly always falling short, and sometimes had the wrong sign.", "The highest power factor is sought among the dopings of 10¹⁷ to 10²¹ per cm³ that give the coefficient the carriers' own sign, and leave the Fermi level within 0.5 eV of the gap.", "Doping only moves the Fermi level in the static crystal's bands, which is crude at 10²¹ per cm³. Phonon drag and polarons are left out, and whether the crystal can be so doped or so heated isn't calculated.", "The remaining notes are on the crystal's structure and ground state.", "The gap in r²SCAN is typically 20 to 30% too narrow, by our tests."], "caution": "Some of these results are doubtful; see the notes after them.", "values": {"net_doping_per_cm3": [1e+18, 1e+19, 1e+20, 1e+21], "seebeck_coefficient_microvolt_per_K": {"300 K": [572, 374, 176, 30], "600 K": [632, 434, 236, 59], "900 K": [668, 469, 271, 86]}, "seebeck_coefficient_with_scattering_by_density_of_states_microvolt_per_K": {"300 K": [565, 367, 171, 24], "600 K": [624, 426, 228, 47], "900 K": [656, 457, 259, 65]}, "seebeck_coefficient_by_axis_microvolt_per_K": {"a": {"300 K": [572, 374, 177, 30], "600 K": [632, 434, 236, 60], "900 K": [668, 470, 272, 87]}, "b": {"300 K": [572, 373, 176, 29], "600 K": [631, 433, 235, 57], "900 K": [666, 468, 269, 83]}, "c": {"300 K": [571, 373, 180, 48], "600 K": [649, 451, 256, 105], "900 K": [723, 526, 332, 195]}}, "conductivity_over_relaxation_time_1e18_per_ohm_m_s": {"300 K": [0.03, 0.3, 2.9, 26], "600 K": [0.029, 0.29, 2.8, 25], "900 K": [0.027, 0.27, 2.7, 24]}, "conductivity_over_relaxation_time_by_axis_1e18_per_ohm_m_s": {"a": {"300 K": [0.051, 0.51, 5.0, 44], "600 K": [0.049, 0.49, 4.9, 44], "900 K": [0.047, 0.47, 4.7, 42]}, "b": {"300 K": [0.038, 0.38, 3.7, 32], "600 K": [0.036, 0.36, 3.6, 31], "900 K": [0.035, 0.34, 3.4, 30]}, "c": {"300 K": [0.00061, 0.0061, 0.06, 0.71], "600 K": [0.00062, 0.0062, 0.062, 0.78], "900 K": [0.00069, 0.0069, 0.071, 0.96]}}, "fermi_level_below_the_valence_band_top_eV": {"300 K": [-0.12, -0.06, 0.01, 0.23], "600 K": [-0.28, -0.16, -0.03, 0.23], "900 K": [-0.45, -0.27, -0.08, 0.22]}, "conductivity_mass_in_electron_masses": {"300 K": [0.95, 0.95, 0.96, 1.1], "600 K": [0.98, 0.99, 0.99, 1.1], "900 K": [1.0, 1.0, 1.0, 1.2]}, "seebeck_mass_in_electron_masses": {"300 K": [1.8, 1.8, 1.7, 0.99], "600 K": [1.5, 1.5, 1.4, 1.0], "900 K": [1.3, 1.3, 1.3, 1.0]}, "highest_power_factor_over_relaxation_time_1e10_W_per_m_K2_s": {"300 K": 9.2, "600 K": 18, "900 K": 25}, "doping_at_that_power_factor_per_cm3": {"300 K": 1e+20, "600 K": 2e+20, "900 K": 3e+20}, "seebeck_coefficient_at_that_power_factor_microvolt_per_K": {"300 K": 170, "600 K": 171, "900 K": 171}, "gap_of_these_bands_eV": 3.13}, "structure": {"cell": {"a": 3.569, "b": 3.77, "c": 12.906}, "sites": [["Li", "2a", 0, 0, 0], ["La", "4i", 0, 0, 0.3636], ["O", "2d", 0.5, 0, 0.5], ["O", "4i", 0, 0, 0.1768], ["H", "2b", 0, 0.5, 0.5]], "relaxed_in": "r²SCAN", "starting_structure": "a calculated one from the Materials Project"}, "ground_state": {"method": "r²SCAN", "program": "dft", "energy_above_hull_meV_per_atom": 0, "magnetic_order": "none"}, "notes_on_the_results": {"notes": ["The bands are r²SCAN's, corrected by a fit to HSE06's own levels at 65 k-points. Near the edges the fit misses a point that is left out of it by about 1 meV, on average.", "The bands have a gap of 3.13 eV, against a gap of 2.37 eV in r²SCAN with spin–orbit coupling. HSE06 places f bands only roughly, so these results would be unreliable if the narrow f bands of La lay near a band edge, which this calculation doesn't tell.", "Within 0.3 eV of their top, the valence bands have maxima at the zone-boundary point k = (0, 0.5, 0.5) (one valley). Here k is in the reciprocal axes of the conventional cell. Valleys with a barrier of under 15 meV between them count as one.", "The values without an axis are for grains of all orientations side by side. It can conduct under 5% as well along c as it does at best, so the coefficient there is of little use."]}, "run_times": {"this_property": ["r²SCAN+SOC single point with band energies, 3 runs (7 atoms, 100 k-points): from 4 s (bands at 47 k-points) to 10 s (bands at 148 k-points) on 16 vCPUs (AMD EPYC), summing to 21 s.", "r²SCAN+SOC single point with band energies, 3 runs (7 atoms, 100 k-points): from 10 s (bands at 28 k-points) to 11 s (bands at 4 k-points) on 4 vCPUs (Intel Xeon), summing to 31 s.", "Gaussian-process model of a hybrid's correction to the bands, 3 runs: 1 to 2 s each on 4 vCPUs (AMD EPYC), summing to 4 s.", "HSE06+SOC single point with band energies, 2 runs (7 atoms, 64 k-points, light settings): 25 s (bands at 20 k-points) and 30 s (bands at 28 k-points) on 16 vCPUs (AMD EPYC).", "BoltzTraP2, band interpolation and Boltzmann transport (7 atoms, 3 bands, 276 irreducible k-points): 5 s on 4 vCPUs (AMD EPYC).", "BoltzTraP2, band interpolation and search for valleys (7 atoms, 3 bands, 276 irreducible k-points): 4 s on 4 vCPUs (AMD EPYC).", "Together these used 23 vCPU-minutes."]}}